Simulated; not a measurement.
{"formula": "AlV2O4", "space_group": "I4_1/amd", "property": "core-level shift in X-ray photoemission", "of": {"line": "V 2p", "reference": "vanadium, in space group 229"}, "method": {"name": "r²SCAN without a U or spin–orbit coupling, with a core electron lifted to the Fermi level on one atom in a supercell of 56 atoms, and the valence electrons relaxed (ΔSCF). Our own script subtracts the reference crystal's result", "program": "VASP 6.6.1", "known_error": "Our only tests on magnets were ten lines of Fe, Co, Ni, NiO, Co₃Sn₂S₂, CuBi₂O₄ and VN (to which r²SCAN gives moments), of which divalent Cu's lay 1.5 eV below the measured one, and the others from 0.7 below to 0.4 above, while in ionic oxides without moments most lines were about 1 eV too high."}, "notes": ["A positive shift is a higher binding energy than the reference's. The initial-state part is from the level's depth in the ground state, and the screening part is positive where the hole is screened less well than in the reference. Satellites, vibrations and surfaces are left out.", "The level's depth is from the crystal's own cell, and the screening part from two runs of the supercell with the same settings, with the hole and without. There the hole's atom is a species of its own, and the others may have softer PAW files.", "The reference was calculated at its measured structure.", "The remaining notes are on the crystal's structure and ground state.", "r²SCAN+U can choose the wrong magnetic order, or give one to a crystal that really has none."], "caution": "Some of these results are doubtful; see the notes after them.", "structure": {"origin_choice": 2, "cell": {"a": 5.807, "c": 8.381}, "sites": [["Al", "4a", 0, 0.75, 0.125], ["V", "8d", 0, 0, 0.5], ["O", "16h", 0, -0.0014, 0.2494]], "relaxed_in": "r²SCAN+U (U = 1 eV on V)", "starting_structure": "a calculated one from the Materials Project"}, "values": {"binding_energy_from_the_fermi_level_eV": 512.57, "binding_energy_shift_eV": 0.47, "initial_state_part_eV": -0.02, "screening_part_eV": 0.49, "counted_from": "the Fermi level", "reference_counted_from": "the Fermi level"}, "ground_state": {"method": "r²SCAN+U", "program": "our DFT code", "energy_above_hull_meV_per_atom": 0, "magnetic_order": "antiferromagnetic"}, "notes_on_the_results": {"notes": ["The spins were started in the crystal's antiferromagnetic order, but without its U. The reference, vanadium, is calculated with no moments allowed, so any shift includes what the moments themselves do. The calculated moment on V, if it is real, would split the line into a multiplet. That is left out, since the level is averaged over both spins, so a spectrum's tallest peak may lie elsewhere. The hole changes its atom's valence moment from 1.8 to 2.5 μB. A real line then has satellites, and this is the energy of its best screened part.", "A magnetic oxide or halide that has no gap here may be a false metal, whose orbitals can rearrange throughout the supercell once the hole lowers the symmetry, and so make the hole too cheap. A cell of 14 atoms gives the same cost within 0.1 eV, which shows no sign of such a rearrangement. It doesn't tell whether the real crystal has a gap.", "The remaining notes are on the crystal's structure and ground state.", "The crystal comes out as a metal with its U, which suits insulators: a U favours moments, and an order of charges or orbitals that would open a gap can be missed."]}, "run_times": {"this_property": ["VASP, r²SCAN ground state with its core levels, 2 runs: 14 s (1 atom, 25×25×25 k-mesh) and 4.9 min (14 atoms, 600 k-points, spin-polarised) on 16 vCPUs.", "VASP, r²SCAN ΔSCF core-level binding energy from a ground state and a core-hole run, 3 runs: from 2.9 min (27 atoms, 4×4×4 k-mesh) to 37 min (56 atoms, 54 k-points, spin-polarised) on 16 vCPUs (AMD EPYC), summing to 45 min.", "Together these used 13 vCPU-hours.", "Its runs, timed or not, include those on its reference."]}}